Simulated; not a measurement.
{"formula": "DyPd2Sn", "space_group": "Fm-3m", "property": "Mössbauer parameters", "of": {"nucleus": "119Sn"}, "method": {"name": "r²SCAN", "program": "our DFT code", "known_error": "In our tests its isomer shifts missed 27 measured ones by 0.12 mm/s on average, and its splittings were typically a quarter off, and too large for tin(II)."}, "notes": ["The parameters are for atoms at rest. Velocities are for the γ ray of 23.87 keV.", "The isomer shift is against CaSnO₃ or SnO₂, from the density at the nucleus by a straight line that is fitted to the measured shifts of 27 sites. How well it ranks similar crystals hasn't been tested. Any hyperfine field from the 4f moments of Dy is left out.", "The values leave out spin–orbit coupling.", "The remaining notes are on the crystal's structure and ground state.", "A real form can lie above another if it is made at high pressure or temperature. DFT can also misrank two forms, as r²SCAN puts rutile above anatase, and hcp Co above bcc.", "Dy is calculated as trivalent, with its 4f electrons held in the core, so their moment and levels are left out. Its PAW file is pslibrary's, regenerated with an added f projector that was set by agreement with VASP.", "The ground state's values with spin–orbit coupling are our DFT code's without it, plus the changes that VASP finds in r²SCAN, since our DFT code can't add it with our PAW files that hold 4f electrons in the core."], "caution": "The crystal's structure or ground state is in some doubt; see the notes after the results.", "values": {"sites": {"Sn": {"isomer_shift_mm_per_s": 1.56, "quadrupole_splitting_mm_per_s": 0}}}, "structure": {"cell": {"a": 6.735}, "sites": [["Dy", "4a", 0, 0, 0], ["Pd", "8c", 0.25, 0.25, 0.25], ["Sn", "4b", 0.5, 0.5, 0.5]], "relaxed_in": "r²SCAN", "starting_structure": "a measured one from the Crystallography Open Database"}, "ground_state": {"method": "r²SCAN", "program": "our DFT code", "energy_above_hull_meV_per_atom": 15, "magnetic_order_without_4f_moments": "none"}, "notes_on_the_results": {"notes": ["By Löwdin's projections, Sn's valence shell holds 1.33 s and 3.01 p electrons. These counts move charge from anions to cations, so they compare only between sites with like neighbours, and to about 0.03 electron. In a few test crystals an s electron was worth about +3.6 mm/s of shift, and a p electron −0.4.", "The remaining notes are on the crystal's structure and ground state.", "The crystal lies 15 meV per atom above another structure of this formula, one from OQMD in space group P6_3/mmc."]}, "run_times": {"this_property": ["Our DFT code, r²SCAN single point with electric field gradients, 2 runs (4 atoms): 14 s (17×17×17 k-mesh) and 29 s (24×24×24 k-mesh) on 4 vCPUs (AMD EPYC).", "Our DFT code, r²SCAN single point (4 atoms, 14×14×14 k-mesh): 10 s on 4 vCPUs (AMD EPYC).", "Together these used 3.5 vCPU-minutes."]}}